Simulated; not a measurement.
{"series": "XPS shifts: added H atoms in amorphous In–Ga–Zn oxides with In:Ga = 5:1", "what_changes": "Zn's share of the cations, and the rate of cooling where the members' names differ in it", "about": "These values are gathered from the members' own records, and the series may have further members that aren't given here. A pair of members is compared in the methods that have both. The methods disagree on it if two put it in opposite orders, each by more than any stated margin, and it's otherwise too close to tell if one is within that margin. Signs are counted likewise. A percentage is null where the mean size is within the margin. Agreement between methods doesn't show that they're right.", "quantities": [{"quantity": "the mean over a film of the In 3d shift of a metal with a share of the trapped electrons at charge −1 (with two electrons trapped on metals), with the hole, in eV", "methods_and_checks": ["Plane-wave PAW DFT in VASP 6.6.1, with the potentials In_d, Ga_d_GW, Zn, O and H, at 450 eV, in a periodic amorphous cell of about 72 metal atoms, made self-consistent at the one k-point (¼, ¼, ¼). Each run begins with a rough one in PBEsol, which in a charged cell gives a BRMIX warning, as it starts from neutral atoms. Every run is a single point at a structure that r²SCAN relaxed in our DFT code, in a cell that a learned potential had quenched. A defect's structure is a minimum from a search about one site. It needn't be the lowest there, nor its charge the stable one. The cell has one defect for about 100 O, and a uniform background cancels any charge. Its O are matched to the perfect film's by the least movement, which also names any vacant site, and a distance from the defect is from the nearest of that site and its H. r²SCAN and LAK are meta-GGAs, and HSE06 is a screened hybrid. A shift is a core electron's binding energy, as XPS sees it, less its element's mean in the perfect cell. An initial-state shift has no hole, and is that of the depth of r²SCAN's 1s level, for the metals too. A shift with the hole comes from the cost in total energy of taking an electron from one atom's O 1s, In 3d, Ga 2p or Zn 2p shell and out of the cell, while the valence electrons relax, without spin, and the atoms and the other core electrons are held. That cost less the 1s level's depth is set against its mean over eight O, or two atoms of that metal, drawn at random from the perfect cell, and the difference is added to the initial-state shift. A defect's cell is aligned with the perfect one on the levels of the half of the atoms that lie furthest from the defect. The atoms described are any hydroxyl's O, the nearest metal to any H on metal and, where electrons are trapped, the nearby metal or pair of metals whose spheres gain most s electrons in r²SCAN. Beside an H, those must also match the metals that hold the electrons in our DFT code. If that leaves no O or no metal, the most changed one is added, which is that within 4 Å whose 1s level the defect moves most, up or down. In, Ga and Zn count as bonded to O within 2.65, 2.35 and 2.5 Å, and to H within 2.45, 2.2 and 2.25, and H to O within 1.3. An initial-state shift can have the wrong sign beside a defect: in our first 450 or so defects, r²SCAN's hole added 0.4 to 1.0 eV at a hydroxyl, and took 0.3 to 1.0 eV from a metal with trapped electrons, 0.2 ± 0.1 from a hydride's metal and 0.1 ± 0.2 from an O beside a vacancy. Beside a charged defect that was alone, with no free carriers, the shifts would be roughly 0.2 eV higher for each positive charge and lower for each negative one, which can be 100% of them, and that isn't added. The few drawn atoms leave the zero of the shifts with a hole unsure by about 0.04 eV, or 8% of a shift of 0.5 eV. In five defects' cells, a cutoff of 600 eV or four k-points moved r²SCAN's shifts by at most 0.01 eV, or 2% of their mean size. Between gases, such shifts were within about 5% of those of PySCF with all electrons, though each metal had only two or three gases. No larger cell was tried, and no second code has repeated a film. Against hydroxyls' measured O 1s shifts in eight crystalline hydroxides and oxyhydroxides, r²SCAN's were 14% (0.16 eV) off on average, mostly too small, which passes our bar of 25%. LAK's and HSE06's were 12% off. In amorphous InGaZnO₄, ZnGa₂O₄ and ZnAl₂O₄, seven separations of O 1s from a metal's line, less the same in that metal's own oxide, were 92% (0.23 eV) off in r²SCAN, which misses that bar, though the sources themselves scatter by 0.1 to 0.3 eV. The shifts of metal–metal bonds in GaSe and InSe had the right sign and were 33% too small, but are too few for a test. No shift at a vacancy or a hydride was checked. Sites with no such form, which can be most of them, give no value. Two sites that lead to one form count once, and a quantity is over those that have it in all its methods. The methods share their atoms, so they can agree on a difference that is only the sample's scatter."], "members": [{"member": "In:Ga:Zn = 5:1:3, cooled at 10 K/ps", "note": "Over 32 values, with a standard error of about 0.05. In 25, the form is shallow in r²SCAN, and may ionise in a larger cell. In 8, the form lies over another that a wider search found at its site. In 32, the form is of a sort that in HSE06 is almost never as stable as charge +1, except in Ga-rich films with no In. In 23, the form leaves a lasting rearrangement of the film. In 4, the form relaxes to another structure in HSE06.", "r²SCAN": -0.44, "LAK": -0.47, "HSE06": -0.53}, {"member": "In:Ga:Zn = 5:1:6, cooled at 10 K/ps", "note": "Over 34 values, with a standard error of about 0.03. In 21, the form leaves a lasting rearrangement of the film. In 34, the form is of a sort that in HSE06 is almost never as stable as charge +1, except in Ga-rich films with no In. In 28, the form is shallow in r²SCAN, and may ionise in a larger cell. In 3, the form relaxes to another structure in HSE06. In 9, the form lies over another that a wider search found at its site.", "r²SCAN": -0.43, "LAK": -0.45, "HSE06": -0.49}], "agreement": {"margin": 0.07, "all methods": {"on_each_member's_sign": {"agree": 2, "disagree": 0}, "on_each_pair's_order": {"agree": 0, "disagree": 0, "too_close_to_tell": 1}}, "LAK against r²SCAN": {"on_each_member's_sign": {"agree": 2, "disagree": 0}, "on_each_pair's_order": {"agree": 0, "disagree": 0, "too_close_to_tell": 1}, "mean_difference": -0.025, "mean_absolute_difference_as_percent_of_the_mean_size": 5.7, "mean_absolute_difference_in_changes_between_members_as_percent_of_their_mean_size": null}, "HSE06 against r²SCAN": {"on_each_member's_sign": {"agree": 2, "disagree": 0}, "on_each_pair's_order": {"agree": 0, "disagree": 0, "too_close_to_tell": 1}, "mean_difference": -0.075, "mean_absolute_difference_as_percent_of_the_mean_size": 17.2, "mean_absolute_difference_in_changes_between_members_as_percent_of_their_mean_size": null}}}, {"quantity": "the mean over a film of the In 3d shift of the most changed metal within 4 Å at charge +1, with the hole, in eV", "methods_and_checks": ["Plane-wave PAW DFT in VASP 6.6.1, with the potentials In_d, Ga_d_GW, Zn, O and H, at 450 eV, in a periodic amorphous cell of about 72 metal atoms, made self-consistent at the one k-point (¼, ¼, ¼). Each run begins with a rough one in PBEsol, which in a charged cell gives a BRMIX warning, as it starts from neutral atoms. Every run is a single point at a structure that r²SCAN relaxed in our DFT code, in a cell that a learned potential had quenched. A defect's structure is a minimum from a search about one site. It needn't be the lowest there, nor its charge the stable one. The cell has one defect for about 100 O, and a uniform background cancels any charge. Its O are matched to the perfect film's by the least movement, which also names any vacant site, and a distance from the defect is from the nearest of that site and its H. r²SCAN and LAK are meta-GGAs, and HSE06 is a screened hybrid. A shift is a core electron's binding energy, as XPS sees it, less its element's mean in the perfect cell. An initial-state shift has no hole, and is that of the depth of r²SCAN's 1s level, for the metals too. A shift with the hole comes from the cost in total energy of taking an electron from one atom's O 1s, In 3d, Ga 2p or Zn 2p shell and out of the cell, while the valence electrons relax, without spin, and the atoms and the other core electrons are held. That cost less the 1s level's depth is set against its mean over eight O, or two atoms of that metal, drawn at random from the perfect cell, and the difference is added to the initial-state shift. A defect's cell is aligned with the perfect one on the levels of the half of the atoms that lie furthest from the defect. The atoms described are any hydroxyl's O, the nearest metal to any H on metal and, where electrons are trapped, the nearby metal or pair of metals whose spheres gain most s electrons in r²SCAN. Beside an H, those must also match the metals that hold the electrons in our DFT code. If that leaves no O or no metal, the most changed one is added, which is that within 4 Å whose 1s level the defect moves most, up or down. In, Ga and Zn count as bonded to O within 2.65, 2.35 and 2.5 Å, and to H within 2.45, 2.2 and 2.25, and H to O within 1.3. An initial-state shift can have the wrong sign beside a defect: in our first 450 or so defects, r²SCAN's hole added 0.4 to 1.0 eV at a hydroxyl, and took 0.3 to 1.0 eV from a metal with trapped electrons, 0.2 ± 0.1 from a hydride's metal and 0.1 ± 0.2 from an O beside a vacancy. Beside a charged defect that was alone, with no free carriers, the shifts would be roughly 0.2 eV higher for each positive charge and lower for each negative one, which can be 100% of them, and that isn't added. The few drawn atoms leave the zero of the shifts with a hole unsure by about 0.04 eV, or 8% of a shift of 0.5 eV. In five defects' cells, a cutoff of 600 eV or four k-points moved r²SCAN's shifts by at most 0.01 eV, or 2% of their mean size. Between gases, such shifts were within about 5% of those of PySCF with all electrons, though each metal had only two or three gases. No larger cell was tried, and no second code has repeated a film. Against hydroxyls' measured O 1s shifts in eight crystalline hydroxides and oxyhydroxides, r²SCAN's were 14% (0.16 eV) off on average, mostly too small, which passes our bar of 25%. LAK's and HSE06's were 12% off. In amorphous InGaZnO₄, ZnGa₂O₄ and ZnAl₂O₄, seven separations of O 1s from a metal's line, less the same in that metal's own oxide, were 92% (0.23 eV) off in r²SCAN, which misses that bar, though the sources themselves scatter by 0.1 to 0.3 eV. The shifts of metal–metal bonds in GaSe and InSe had the right sign and were 33% too small, but are too few for a test. No shift at a vacancy or a hydride was checked. Sites with no such form, which can be most of them, give no value. Two sites that lead to one form count once, and a quantity is over those that have it in all its methods. The methods share their atoms, so they can agree on a difference that is only the sample's scatter."], "members": [{"member": "In:Ga:Zn = 5:1:3, cooled at 10 K/ps", "note": "Over 14 values, with a standard error of about 0.06. In 1, the form lies over another that a wider search found at its site. In 3, the form leaves a lasting rearrangement of the film. In 1, the form relaxes to another structure in HSE06.", "r²SCAN": 0.23}, {"member": "In:Ga:Zn = 5:1:6, cooled at 10 K/ps", "note": "Over 13 values, with a standard error of about 0.08. In 3, the form leaves a lasting rearrangement of the film. In 3, the form lies over another that a wider search found at its site.", "r²SCAN": 0.37, "LAK": 0.38, "HSE06": 0.41}]}, {"quantity": "the mean over a film of the In 3d shift of the nearest metal to an H on metal at charge −1, with the hole, in eV", "methods_and_checks": ["Plane-wave PAW DFT in VASP 6.6.1, with the potentials In_d, Ga_d_GW, Zn, O and H, at 450 eV, in a periodic amorphous cell of about 72 metal atoms, made self-consistent at the one k-point (¼, ¼, ¼). Each run begins with a rough one in PBEsol, which in a charged cell gives a BRMIX warning, as it starts from neutral atoms. Every run is a single point at a structure that r²SCAN relaxed in our DFT code, in a cell that a learned potential had quenched. A defect's structure is a minimum from a search about one site. It needn't be the lowest there, nor its charge the stable one. The cell has one defect for about 100 O, and a uniform background cancels any charge. Its O are matched to the perfect film's by the least movement, which also names any vacant site, and a distance from the defect is from the nearest of that site and its H. r²SCAN and LAK are meta-GGAs, and HSE06 is a screened hybrid. A shift is a core electron's binding energy, as XPS sees it, less its element's mean in the perfect cell. An initial-state shift has no hole, and is that of the depth of r²SCAN's 1s level, for the metals too. A shift with the hole comes from the cost in total energy of taking an electron from one atom's O 1s, In 3d, Ga 2p or Zn 2p shell and out of the cell, while the valence electrons relax, without spin, and the atoms and the other core electrons are held. That cost less the 1s level's depth is set against its mean over eight O, or two atoms of that metal, drawn at random from the perfect cell, and the difference is added to the initial-state shift. A defect's cell is aligned with the perfect one on the levels of the half of the atoms that lie furthest from the defect. The atoms described are any hydroxyl's O, the nearest metal to any H on metal and, where electrons are trapped, the nearby metal or pair of metals whose spheres gain most s electrons in r²SCAN. Beside an H, those must also match the metals that hold the electrons in our DFT code. If that leaves no O or no metal, the most changed one is added, which is that within 4 Å whose 1s level the defect moves most, up or down. In, Ga and Zn count as bonded to O within 2.65, 2.35 and 2.5 Å, and to H within 2.45, 2.2 and 2.25, and H to O within 1.3. An initial-state shift can have the wrong sign beside a defect: in our first 450 or so defects, r²SCAN's hole added 0.4 to 1.0 eV at a hydroxyl, and took 0.3 to 1.0 eV from a metal with trapped electrons, 0.2 ± 0.1 from a hydride's metal and 0.1 ± 0.2 from an O beside a vacancy. Beside a charged defect that was alone, with no free carriers, the shifts would be roughly 0.2 eV higher for each positive charge and lower for each negative one, which can be 100% of them, and that isn't added. The few drawn atoms leave the zero of the shifts with a hole unsure by about 0.04 eV, or 8% of a shift of 0.5 eV. In five defects' cells, a cutoff of 600 eV or four k-points moved r²SCAN's shifts by at most 0.01 eV, or 2% of their mean size. Between gases, such shifts were within about 5% of those of PySCF with all electrons, though each metal had only two or three gases. No larger cell was tried, and no second code has repeated a film. Against hydroxyls' measured O 1s shifts in eight crystalline hydroxides and oxyhydroxides, r²SCAN's were 14% (0.16 eV) off on average, mostly too small, which passes our bar of 25%. LAK's and HSE06's were 12% off. In amorphous InGaZnO₄, ZnGa₂O₄ and ZnAl₂O₄, seven separations of O 1s from a metal's line, less the same in that metal's own oxide, were 92% (0.23 eV) off in r²SCAN, which misses that bar, though the sources themselves scatter by 0.1 to 0.3 eV. The shifts of metal–metal bonds in GaSe and InSe had the right sign and were 33% too small, but are too few for a test. No shift at a vacancy or a hydride was checked. Sites with no such form, which can be most of them, give no value. Two sites that lead to one form count once, and a quantity is over those that have it in all its methods. The methods share their atoms, so they can agree on a difference that is only the sample's scatter."], "members": [{"member": "In:Ga:Zn = 5:1:3, cooled at 10 K/ps", "note": "Over 13 values, with a standard error of about 0.06. In 13, the form is of a sort that usually isn't the lowest at this charge. In 3, the form leaves a lasting rearrangement of the film."}, {"member": "In:Ga:Zn = 5:1:6, cooled at 10 K/ps", "note": "Over 9 values, with a standard error of about 0.07. In 9, the form is of a sort that usually isn't the lowest at this charge. In 2, the form leaves a lasting rearrangement of the film."}]}, {"quantity": "the mean over a film of the O 1s shift of a hydroxyl's O at charge +1, with the hole, in eV", "methods_and_checks": ["Plane-wave PAW DFT in VASP 6.6.1, with the potentials In_d, Ga_d_GW, Zn, O and H, at 450 eV, in a periodic amorphous cell of about 72 metal atoms, made self-consistent at the one k-point (¼, ¼, ¼). Each run begins with a rough one in PBEsol, which in a charged cell gives a BRMIX warning, as it starts from neutral atoms. Every run is a single point at a structure that r²SCAN relaxed in our DFT code, in a cell that a learned potential had quenched. A defect's structure is a minimum from a search about one site. It needn't be the lowest there, nor its charge the stable one. The cell has one defect for about 100 O, and a uniform background cancels any charge. Its O are matched to the perfect film's by the least movement, which also names any vacant site, and a distance from the defect is from the nearest of that site and its H. r²SCAN and LAK are meta-GGAs, and HSE06 is a screened hybrid. A shift is a core electron's binding energy, as XPS sees it, less its element's mean in the perfect cell. An initial-state shift has no hole, and is that of the depth of r²SCAN's 1s level, for the metals too. A shift with the hole comes from the cost in total energy of taking an electron from one atom's O 1s, In 3d, Ga 2p or Zn 2p shell and out of the cell, while the valence electrons relax, without spin, and the atoms and the other core electrons are held. That cost less the 1s level's depth is set against its mean over eight O, or two atoms of that metal, drawn at random from the perfect cell, and the difference is added to the initial-state shift. A defect's cell is aligned with the perfect one on the levels of the half of the atoms that lie furthest from the defect. The atoms described are any hydroxyl's O, the nearest metal to any H on metal and, where electrons are trapped, the nearby metal or pair of metals whose spheres gain most s electrons in r²SCAN. Beside an H, those must also match the metals that hold the electrons in our DFT code. If that leaves no O or no metal, the most changed one is added, which is that within 4 Å whose 1s level the defect moves most, up or down. In, Ga and Zn count as bonded to O within 2.65, 2.35 and 2.5 Å, and to H within 2.45, 2.2 and 2.25, and H to O within 1.3. An initial-state shift can have the wrong sign beside a defect: in our first 450 or so defects, r²SCAN's hole added 0.4 to 1.0 eV at a hydroxyl, and took 0.3 to 1.0 eV from a metal with trapped electrons, 0.2 ± 0.1 from a hydride's metal and 0.1 ± 0.2 from an O beside a vacancy. Beside a charged defect that was alone, with no free carriers, the shifts would be roughly 0.2 eV higher for each positive charge and lower for each negative one, which can be 100% of them, and that isn't added. The few drawn atoms leave the zero of the shifts with a hole unsure by about 0.04 eV, or 8% of a shift of 0.5 eV. In five defects' cells, a cutoff of 600 eV or four k-points moved r²SCAN's shifts by at most 0.01 eV, or 2% of their mean size. Between gases, such shifts were within about 5% of those of PySCF with all electrons, though each metal had only two or three gases. No larger cell was tried, and no second code has repeated a film. Against hydroxyls' measured O 1s shifts in eight crystalline hydroxides and oxyhydroxides, r²SCAN's were 14% (0.16 eV) off on average, mostly too small, which passes our bar of 25%. LAK's and HSE06's were 12% off. In amorphous InGaZnO₄, ZnGa₂O₄ and ZnAl₂O₄, seven separations of O 1s from a metal's line, less the same in that metal's own oxide, were 92% (0.23 eV) off in r²SCAN, which misses that bar, though the sources themselves scatter by 0.1 to 0.3 eV. The shifts of metal–metal bonds in GaSe and InSe had the right sign and were 33% too small, but are too few for a test. No shift at a vacancy or a hydride was checked. Sites with no such form, which can be most of them, give no value. Two sites that lead to one form count once, and a quantity is over those that have it in all its methods. The methods share their atoms, so they can agree on a difference that is only the sample's scatter."], "members": [{"member": "In:Ga:Zn = 5:1:3, cooled at 10 K/ps", "note": "Over 25 values, with a standard error of about 0.08. In 2, the form lies over another that a wider search found at its site. In 6, the form leaves a lasting rearrangement of the film. In 2, the form relaxes to another structure in HSE06.", "r²SCAN": 1.41, "LAK": 1.55, "HSE06": 1.43}, {"member": "In:Ga:Zn = 5:1:6, cooled at 10 K/ps", "note": "Over 30 values, with a standard error of about 0.07. In 6, the form leaves a lasting rearrangement of the film. In 3, the form lies over another that a wider search found at its site. In 1, the form relaxes to another structure in HSE06.", "r²SCAN": 1.56, "LAK": 1.71, "HSE06": 1.59}], "agreement": {"margin": 0.11, "all methods": {"on_each_member's_sign": {"agree": 2, "disagree": 0}, "on_each_pair's_order": {"agree": 1, "disagree": 0}}, "LAK against r²SCAN": {"on_each_member's_sign": {"agree": 2, "disagree": 0}, "on_each_pair's_order": {"agree": 1, "disagree": 0}, "mean_difference": 0.145, "mean_absolute_difference_as_percent_of_the_mean_size": 9.8, "mean_absolute_difference_in_changes_between_members_as_percent_of_their_mean_size": 6.7}, "HSE06 against r²SCAN": {"on_each_member's_sign": {"agree": 2, "disagree": 0}, "on_each_pair's_order": {"agree": 1, "disagree": 0}, "mean_difference": 0.025, "mean_absolute_difference_as_percent_of_the_mean_size": 1.7, "mean_absolute_difference_in_changes_between_members_as_percent_of_their_mean_size": 6.7}}}, {"quantity": "the mean over a film of the O 1s shift of a hydroxyl's O at charge −1 (with two electrons trapped on metals), with the hole, in eV", "methods_and_checks": ["Plane-wave PAW DFT in VASP 6.6.1, with the potentials In_d, Ga_d_GW, Zn, O and H, at 450 eV, in a periodic amorphous cell of about 72 metal atoms, made self-consistent at the one k-point (¼, ¼, ¼). Each run begins with a rough one in PBEsol, which in a charged cell gives a BRMIX warning, as it starts from neutral atoms. Every run is a single point at a structure that r²SCAN relaxed in our DFT code, in a cell that a learned potential had quenched. A defect's structure is a minimum from a search about one site. It needn't be the lowest there, nor its charge the stable one. The cell has one defect for about 100 O, and a uniform background cancels any charge. Its O are matched to the perfect film's by the least movement, which also names any vacant site, and a distance from the defect is from the nearest of that site and its H. r²SCAN and LAK are meta-GGAs, and HSE06 is a screened hybrid. A shift is a core electron's binding energy, as XPS sees it, less its element's mean in the perfect cell. An initial-state shift has no hole, and is that of the depth of r²SCAN's 1s level, for the metals too. A shift with the hole comes from the cost in total energy of taking an electron from one atom's O 1s, In 3d, Ga 2p or Zn 2p shell and out of the cell, while the valence electrons relax, without spin, and the atoms and the other core electrons are held. That cost less the 1s level's depth is set against its mean over eight O, or two atoms of that metal, drawn at random from the perfect cell, and the difference is added to the initial-state shift. A defect's cell is aligned with the perfect one on the levels of the half of the atoms that lie furthest from the defect. The atoms described are any hydroxyl's O, the nearest metal to any H on metal and, where electrons are trapped, the nearby metal or pair of metals whose spheres gain most s electrons in r²SCAN. Beside an H, those must also match the metals that hold the electrons in our DFT code. If that leaves no O or no metal, the most changed one is added, which is that within 4 Å whose 1s level the defect moves most, up or down. In, Ga and Zn count as bonded to O within 2.65, 2.35 and 2.5 Å, and to H within 2.45, 2.2 and 2.25, and H to O within 1.3. An initial-state shift can have the wrong sign beside a defect: in our first 450 or so defects, r²SCAN's hole added 0.4 to 1.0 eV at a hydroxyl, and took 0.3 to 1.0 eV from a metal with trapped electrons, 0.2 ± 0.1 from a hydride's metal and 0.1 ± 0.2 from an O beside a vacancy. Beside a charged defect that was alone, with no free carriers, the shifts would be roughly 0.2 eV higher for each positive charge and lower for each negative one, which can be 100% of them, and that isn't added. The few drawn atoms leave the zero of the shifts with a hole unsure by about 0.04 eV, or 8% of a shift of 0.5 eV. In five defects' cells, a cutoff of 600 eV or four k-points moved r²SCAN's shifts by at most 0.01 eV, or 2% of their mean size. Between gases, such shifts were within about 5% of those of PySCF with all electrons, though each metal had only two or three gases. No larger cell was tried, and no second code has repeated a film. Against hydroxyls' measured O 1s shifts in eight crystalline hydroxides and oxyhydroxides, r²SCAN's were 14% (0.16 eV) off on average, mostly too small, which passes our bar of 25%. LAK's and HSE06's were 12% off. In amorphous InGaZnO₄, ZnGa₂O₄ and ZnAl₂O₄, seven separations of O 1s from a metal's line, less the same in that metal's own oxide, were 92% (0.23 eV) off in r²SCAN, which misses that bar, though the sources themselves scatter by 0.1 to 0.3 eV. The shifts of metal–metal bonds in GaSe and InSe had the right sign and were 33% too small, but are too few for a test. No shift at a vacancy or a hydride was checked. Sites with no such form, which can be most of them, give no value. Two sites that lead to one form count once, and a quantity is over those that have it in all its methods. The methods share their atoms, so they can agree on a difference that is only the sample's scatter."], "members": [{"member": "In:Ga:Zn = 5:1:3, cooled at 10 K/ps", "note": "Over 26 values, with a standard error of about 0.09. In 20, the form is shallow in r²SCAN, and may ionise in a larger cell. In 7, the form lies over another that a wider search found at its site. In 26, the form is of a sort that in HSE06 is almost never as stable as charge +1, except in Ga-rich films with no In. In 18, the form leaves a lasting rearrangement of the film. In 3, the form relaxes to another structure in HSE06.", "r²SCAN": 1.14, "LAK": 1.25, "HSE06": 1.12}, {"member": "In:Ga:Zn = 5:1:6, cooled at 10 K/ps", "note": "Over 31 values, with a standard error of about 0.10. In 19, the form leaves a lasting rearrangement of the film. In 31, the form is of a sort that in HSE06 is almost never as stable as charge +1, except in Ga-rich films with no In. In 26, the form is shallow in r²SCAN, and may ionise in a larger cell. In 3, the form relaxes to another structure in HSE06. In 9, the form lies over another that a wider search found at its site.", "r²SCAN": 1.09, "LAK": 1.21, "HSE06": 1.07}], "agreement": {"all methods": {"on_each_member's_sign": {"agree": 2, "disagree": 0}, "on_each_pair's_order": {"agree": 0, "disagree": 0, "too_close_to_tell": 1}}, "LAK against r²SCAN": {"on_each_member's_sign": {"agree": 2, "disagree": 0}, "on_each_pair's_order": {"agree": 0, "disagree": 0, "too_close_to_tell": 1}, "mean_difference": 0.115, "mean_absolute_difference_as_percent_of_the_mean_size": 10.3, "mean_absolute_difference_in_changes_between_members_as_percent_of_their_mean_size": null}, "HSE06 against r²SCAN": {"on_each_member's_sign": {"agree": 2, "disagree": 0}, "on_each_pair's_order": {"agree": 0, "disagree": 0, "too_close_to_tell": 1}, "mean_difference": -0.02, "mean_absolute_difference_as_percent_of_the_mean_size": 1.8, "mean_absolute_difference_in_changes_between_members_as_percent_of_their_mean_size": null}}}, {"quantity": "the mean over a film of the O 1s shift of the most changed O within 4 Å at charge −1, with the hole, in eV", "methods_and_checks": ["Plane-wave PAW DFT in VASP 6.6.1, with the potentials In_d, Ga_d_GW, Zn, O and H, at 450 eV, in a periodic amorphous cell of about 72 metal atoms, made self-consistent at the one k-point (¼, ¼, ¼). Each run begins with a rough one in PBEsol, which in a charged cell gives a BRMIX warning, as it starts from neutral atoms. Every run is a single point at a structure that r²SCAN relaxed in our DFT code, in a cell that a learned potential had quenched. A defect's structure is a minimum from a search about one site. It needn't be the lowest there, nor its charge the stable one. The cell has one defect for about 100 O, and a uniform background cancels any charge. Its O are matched to the perfect film's by the least movement, which also names any vacant site, and a distance from the defect is from the nearest of that site and its H. r²SCAN and LAK are meta-GGAs, and HSE06 is a screened hybrid. A shift is a core electron's binding energy, as XPS sees it, less its element's mean in the perfect cell. An initial-state shift has no hole, and is that of the depth of r²SCAN's 1s level, for the metals too. A shift with the hole comes from the cost in total energy of taking an electron from one atom's O 1s, In 3d, Ga 2p or Zn 2p shell and out of the cell, while the valence electrons relax, without spin, and the atoms and the other core electrons are held. That cost less the 1s level's depth is set against its mean over eight O, or two atoms of that metal, drawn at random from the perfect cell, and the difference is added to the initial-state shift. A defect's cell is aligned with the perfect one on the levels of the half of the atoms that lie furthest from the defect. The atoms described are any hydroxyl's O, the nearest metal to any H on metal and, where electrons are trapped, the nearby metal or pair of metals whose spheres gain most s electrons in r²SCAN. Beside an H, those must also match the metals that hold the electrons in our DFT code. If that leaves no O or no metal, the most changed one is added, which is that within 4 Å whose 1s level the defect moves most, up or down. In, Ga and Zn count as bonded to O within 2.65, 2.35 and 2.5 Å, and to H within 2.45, 2.2 and 2.25, and H to O within 1.3. An initial-state shift can have the wrong sign beside a defect: in our first 450 or so defects, r²SCAN's hole added 0.4 to 1.0 eV at a hydroxyl, and took 0.3 to 1.0 eV from a metal with trapped electrons, 0.2 ± 0.1 from a hydride's metal and 0.1 ± 0.2 from an O beside a vacancy. Beside a charged defect that was alone, with no free carriers, the shifts would be roughly 0.2 eV higher for each positive charge and lower for each negative one, which can be 100% of them, and that isn't added. The few drawn atoms leave the zero of the shifts with a hole unsure by about 0.04 eV, or 8% of a shift of 0.5 eV. In five defects' cells, a cutoff of 600 eV or four k-points moved r²SCAN's shifts by at most 0.01 eV, or 2% of their mean size. Between gases, such shifts were within about 5% of those of PySCF with all electrons, though each metal had only two or three gases. No larger cell was tried, and no second code has repeated a film. Against hydroxyls' measured O 1s shifts in eight crystalline hydroxides and oxyhydroxides, r²SCAN's were 14% (0.16 eV) off on average, mostly too small, which passes our bar of 25%. LAK's and HSE06's were 12% off. In amorphous InGaZnO₄, ZnGa₂O₄ and ZnAl₂O₄, seven separations of O 1s from a metal's line, less the same in that metal's own oxide, were 92% (0.23 eV) off in r²SCAN, which misses that bar, though the sources themselves scatter by 0.1 to 0.3 eV. The shifts of metal–metal bonds in GaSe and InSe had the right sign and were 33% too small, but are too few for a test. No shift at a vacancy or a hydride was checked. Sites with no such form, which can be most of them, give no value. Two sites that lead to one form count once, and a quantity is over those that have it in all its methods. The methods share their atoms, so they can agree on a difference that is only the sample's scatter."], "members": [{"member": "In:Ga:Zn = 5:1:3, cooled at 10 K/ps", "note": "Over 24 values, with a standard error of about 0.08. In 24, the form is of a sort that usually isn't the lowest at this charge. In 6, the form leaves a lasting rearrangement of the film.", "r²SCAN": -0.38, "LAK": -0.4, "HSE06": -0.4}, {"member": "In:Ga:Zn = 5:1:6, cooled at 10 K/ps", "note": "Over 28 values, with a standard error of about 0.09. In 28, the form is of a sort that usually isn't the lowest at this charge. In 8, the form leaves a lasting rearrangement of the film.", "r²SCAN": -0.08, "LAK": -0.08, "HSE06": -0.08}], "agreement": {"margin": 0.13, "all methods": {"on_each_member's_sign": {"agree": 1, "disagree": 0, "too_close_to_tell": 1}, "on_each_pair's_order": {"agree": 1, "disagree": 0}}, "LAK against r²SCAN": {"on_each_member's_sign": {"agree": 1, "disagree": 0, "too_close_to_tell": 1}, "on_each_pair's_order": {"agree": 1, "disagree": 0}, "mean_difference": -0.01, "mean_absolute_difference_as_percent_of_the_mean_size": 4.3, "mean_absolute_difference_in_changes_between_members_as_percent_of_their_mean_size": 6.7}, "HSE06 against r²SCAN": {"on_each_member's_sign": {"agree": 1, "disagree": 0, "too_close_to_tell": 1}, "on_each_pair's_order": {"agree": 1, "disagree": 0}, "mean_difference": -0.01, "mean_absolute_difference_as_percent_of_the_mean_size": 4.3, "mean_absolute_difference_in_changes_between_members_as_percent_of_their_mean_size": 6.7}}}, {"quantity": "the mean over a film of the Zn 2p shift of a metal with a share of the trapped electrons at charge −1 (with two electrons trapped on metals), with the hole, in eV", "methods_and_checks": ["Plane-wave PAW DFT in VASP 6.6.1, with the potentials In_d, Ga_d_GW, Zn, O and H, at 450 eV, in a periodic amorphous cell of about 72 metal atoms, made self-consistent at the one k-point (¼, ¼, ¼). Each run begins with a rough one in PBEsol, which in a charged cell gives a BRMIX warning, as it starts from neutral atoms. Every run is a single point at a structure that r²SCAN relaxed in our DFT code, in a cell that a learned potential had quenched. A defect's structure is a minimum from a search about one site. It needn't be the lowest there, nor its charge the stable one. The cell has one defect for about 100 O, and a uniform background cancels any charge. Its O are matched to the perfect film's by the least movement, which also names any vacant site, and a distance from the defect is from the nearest of that site and its H. r²SCAN and LAK are meta-GGAs, and HSE06 is a screened hybrid. A shift is a core electron's binding energy, as XPS sees it, less its element's mean in the perfect cell. An initial-state shift has no hole, and is that of the depth of r²SCAN's 1s level, for the metals too. A shift with the hole comes from the cost in total energy of taking an electron from one atom's O 1s, In 3d, Ga 2p or Zn 2p shell and out of the cell, while the valence electrons relax, without spin, and the atoms and the other core electrons are held. That cost less the 1s level's depth is set against its mean over eight O, or two atoms of that metal, drawn at random from the perfect cell, and the difference is added to the initial-state shift. A defect's cell is aligned with the perfect one on the levels of the half of the atoms that lie furthest from the defect. The atoms described are any hydroxyl's O, the nearest metal to any H on metal and, where electrons are trapped, the nearby metal or pair of metals whose spheres gain most s electrons in r²SCAN. Beside an H, those must also match the metals that hold the electrons in our DFT code. If that leaves no O or no metal, the most changed one is added, which is that within 4 Å whose 1s level the defect moves most, up or down. In, Ga and Zn count as bonded to O within 2.65, 2.35 and 2.5 Å, and to H within 2.45, 2.2 and 2.25, and H to O within 1.3. An initial-state shift can have the wrong sign beside a defect: in our first 450 or so defects, r²SCAN's hole added 0.4 to 1.0 eV at a hydroxyl, and took 0.3 to 1.0 eV from a metal with trapped electrons, 0.2 ± 0.1 from a hydride's metal and 0.1 ± 0.2 from an O beside a vacancy. Beside a charged defect that was alone, with no free carriers, the shifts would be roughly 0.2 eV higher for each positive charge and lower for each negative one, which can be 100% of them, and that isn't added. The few drawn atoms leave the zero of the shifts with a hole unsure by about 0.04 eV, or 8% of a shift of 0.5 eV. In five defects' cells, a cutoff of 600 eV or four k-points moved r²SCAN's shifts by at most 0.01 eV, or 2% of their mean size. Between gases, such shifts were within about 5% of those of PySCF with all electrons, though each metal had only two or three gases. No larger cell was tried, and no second code has repeated a film. Against hydroxyls' measured O 1s shifts in eight crystalline hydroxides and oxyhydroxides, r²SCAN's were 14% (0.16 eV) off on average, mostly too small, which passes our bar of 25%. LAK's and HSE06's were 12% off. In amorphous InGaZnO₄, ZnGa₂O₄ and ZnAl₂O₄, seven separations of O 1s from a metal's line, less the same in that metal's own oxide, were 92% (0.23 eV) off in r²SCAN, which misses that bar, though the sources themselves scatter by 0.1 to 0.3 eV. The shifts of metal–metal bonds in GaSe and InSe had the right sign and were 33% too small, but are too few for a test. No shift at a vacancy or a hydride was checked. Sites with no such form, which can be most of them, give no value. Two sites that lead to one form count once, and a quantity is over those that have it in all its methods. The methods share their atoms, so they can agree on a difference that is only the sample's scatter."], "members": [{"member": "In:Ga:Zn = 5:1:3, cooled at 10 K/ps", "note": "Over 7 values, with a standard error of about 0.04. In 7, the form is shallow in r²SCAN, and may ionise in a larger cell. In 7, the form is of a sort that in HSE06 is almost never as stable as charge +1, except in Ga-rich films with no In. In 4, the form leaves a lasting rearrangement of the film. In 2, the form lies over another that a wider search found at its site.", "r²SCAN": -0.02, "LAK": -0.09, "HSE06": -0.1}, {"member": "In:Ga:Zn = 5:1:6, cooled at 10 K/ps", "note": "Over 12 values, with a standard error of about 0.07. In 8, the form leaves a lasting rearrangement of the film. In 12, the form is of a sort that in HSE06 is almost never as stable as charge +1, except in Ga-rich films with no In. In 11, the form is shallow in r²SCAN, and may ionise in a larger cell. In 2, the form relaxes to another structure in HSE06. In 1, the form lies over another that a wider search found at its site.", "r²SCAN": -0.11, "LAK": -0.19, "HSE06": -0.18}], "agreement": {"margin": 0.1, "all methods": {"on_each_member's_sign": {"agree": 1, "disagree": 0, "too_close_to_tell": 1}, "on_each_pair's_order": {"agree": 0, "disagree": 0, "too_close_to_tell": 1}}, "LAK against r²SCAN": {"on_each_member's_sign": {"agree": 1, "disagree": 0, "too_close_to_tell": 1}, "on_each_pair's_order": {"agree": 0, "disagree": 0, "too_close_to_tell": 1}, "mean_difference": -0.075, "mean_absolute_difference_as_percent_of_the_mean_size": null, "mean_absolute_difference_in_changes_between_members_as_percent_of_their_mean_size": null}, "HSE06 against r²SCAN": {"on_each_member's_sign": {"agree": 1, "disagree": 0, "too_close_to_tell": 1}, "on_each_pair's_order": {"agree": 0, "disagree": 0, "too_close_to_tell": 1}, "mean_difference": -0.075, "mean_absolute_difference_as_percent_of_the_mean_size": null, "mean_absolute_difference_in_changes_between_members_as_percent_of_their_mean_size": null}}}, {"quantity": "the mean over a film of the Zn 2p shift of the most changed metal within 4 Å at charge +1, with the hole, in eV", "methods_and_checks": ["Plane-wave PAW DFT in VASP 6.6.1, with the potentials In_d, Ga_d_GW, Zn, O and H, at 450 eV, in a periodic amorphous cell of about 72 metal atoms, made self-consistent at the one k-point (¼, ¼, ¼). Each run begins with a rough one in PBEsol, which in a charged cell gives a BRMIX warning, as it starts from neutral atoms. Every run is a single point at a structure that r²SCAN relaxed in our DFT code, in a cell that a learned potential had quenched. A defect's structure is a minimum from a search about one site. It needn't be the lowest there, nor its charge the stable one. The cell has one defect for about 100 O, and a uniform background cancels any charge. Its O are matched to the perfect film's by the least movement, which also names any vacant site, and a distance from the defect is from the nearest of that site and its H. r²SCAN and LAK are meta-GGAs, and HSE06 is a screened hybrid. A shift is a core electron's binding energy, as XPS sees it, less its element's mean in the perfect cell. An initial-state shift has no hole, and is that of the depth of r²SCAN's 1s level, for the metals too. A shift with the hole comes from the cost in total energy of taking an electron from one atom's O 1s, In 3d, Ga 2p or Zn 2p shell and out of the cell, while the valence electrons relax, without spin, and the atoms and the other core electrons are held. That cost less the 1s level's depth is set against its mean over eight O, or two atoms of that metal, drawn at random from the perfect cell, and the difference is added to the initial-state shift. A defect's cell is aligned with the perfect one on the levels of the half of the atoms that lie furthest from the defect. The atoms described are any hydroxyl's O, the nearest metal to any H on metal and, where electrons are trapped, the nearby metal or pair of metals whose spheres gain most s electrons in r²SCAN. Beside an H, those must also match the metals that hold the electrons in our DFT code. If that leaves no O or no metal, the most changed one is added, which is that within 4 Å whose 1s level the defect moves most, up or down. In, Ga and Zn count as bonded to O within 2.65, 2.35 and 2.5 Å, and to H within 2.45, 2.2 and 2.25, and H to O within 1.3. An initial-state shift can have the wrong sign beside a defect: in our first 450 or so defects, r²SCAN's hole added 0.4 to 1.0 eV at a hydroxyl, and took 0.3 to 1.0 eV from a metal with trapped electrons, 0.2 ± 0.1 from a hydride's metal and 0.1 ± 0.2 from an O beside a vacancy. Beside a charged defect that was alone, with no free carriers, the shifts would be roughly 0.2 eV higher for each positive charge and lower for each negative one, which can be 100% of them, and that isn't added. The few drawn atoms leave the zero of the shifts with a hole unsure by about 0.04 eV, or 8% of a shift of 0.5 eV. In five defects' cells, a cutoff of 600 eV or four k-points moved r²SCAN's shifts by at most 0.01 eV, or 2% of their mean size. Between gases, such shifts were within about 5% of those of PySCF with all electrons, though each metal had only two or three gases. No larger cell was tried, and no second code has repeated a film. Against hydroxyls' measured O 1s shifts in eight crystalline hydroxides and oxyhydroxides, r²SCAN's were 14% (0.16 eV) off on average, mostly too small, which passes our bar of 25%. LAK's and HSE06's were 12% off. In amorphous InGaZnO₄, ZnGa₂O₄ and ZnAl₂O₄, seven separations of O 1s from a metal's line, less the same in that metal's own oxide, were 92% (0.23 eV) off in r²SCAN, which misses that bar, though the sources themselves scatter by 0.1 to 0.3 eV. The shifts of metal–metal bonds in GaSe and InSe had the right sign and were 33% too small, but are too few for a test. No shift at a vacancy or a hydride was checked. Sites with no such form, which can be most of them, give no value. Two sites that lead to one form count once, and a quantity is over those that have it in all its methods. The methods share their atoms, so they can agree on a difference that is only the sample's scatter."], "members": [{"member": "In:Ga:Zn = 5:1:3, cooled at 10 K/ps", "note": "Over 8 values, with a standard error of about 0.05. In 2, the form leaves a lasting rearrangement of the film. In 1, the form relaxes to another structure in HSE06. In 1, the form lies over another that a wider search found at its site.", "LAK": 0.15}, {"member": "In:Ga:Zn = 5:1:6, cooled at 10 K/ps", "note": "Over 17 values, with a standard error of about 0.08. In 3, the form leaves a lasting rearrangement of the film. In 1, the form relaxes to another structure in HSE06.", "r²SCAN": 0.13}]}, {"quantity": "the mean over a film of the Zn 2p shift of the nearest metal to an H on metal at charge −1, with the hole, in eV", "methods_and_checks": ["Plane-wave PAW DFT in VASP 6.6.1, with the potentials In_d, Ga_d_GW, Zn, O and H, at 450 eV, in a periodic amorphous cell of about 72 metal atoms, made self-consistent at the one k-point (¼, ¼, ¼). Each run begins with a rough one in PBEsol, which in a charged cell gives a BRMIX warning, as it starts from neutral atoms. Every run is a single point at a structure that r²SCAN relaxed in our DFT code, in a cell that a learned potential had quenched. A defect's structure is a minimum from a search about one site. It needn't be the lowest there, nor its charge the stable one. The cell has one defect for about 100 O, and a uniform background cancels any charge. Its O are matched to the perfect film's by the least movement, which also names any vacant site, and a distance from the defect is from the nearest of that site and its H. r²SCAN and LAK are meta-GGAs, and HSE06 is a screened hybrid. A shift is a core electron's binding energy, as XPS sees it, less its element's mean in the perfect cell. An initial-state shift has no hole, and is that of the depth of r²SCAN's 1s level, for the metals too. A shift with the hole comes from the cost in total energy of taking an electron from one atom's O 1s, In 3d, Ga 2p or Zn 2p shell and out of the cell, while the valence electrons relax, without spin, and the atoms and the other core electrons are held. That cost less the 1s level's depth is set against its mean over eight O, or two atoms of that metal, drawn at random from the perfect cell, and the difference is added to the initial-state shift. A defect's cell is aligned with the perfect one on the levels of the half of the atoms that lie furthest from the defect. The atoms described are any hydroxyl's O, the nearest metal to any H on metal and, where electrons are trapped, the nearby metal or pair of metals whose spheres gain most s electrons in r²SCAN. Beside an H, those must also match the metals that hold the electrons in our DFT code. If that leaves no O or no metal, the most changed one is added, which is that within 4 Å whose 1s level the defect moves most, up or down. In, Ga and Zn count as bonded to O within 2.65, 2.35 and 2.5 Å, and to H within 2.45, 2.2 and 2.25, and H to O within 1.3. An initial-state shift can have the wrong sign beside a defect: in our first 450 or so defects, r²SCAN's hole added 0.4 to 1.0 eV at a hydroxyl, and took 0.3 to 1.0 eV from a metal with trapped electrons, 0.2 ± 0.1 from a hydride's metal and 0.1 ± 0.2 from an O beside a vacancy. Beside a charged defect that was alone, with no free carriers, the shifts would be roughly 0.2 eV higher for each positive charge and lower for each negative one, which can be 100% of them, and that isn't added. The few drawn atoms leave the zero of the shifts with a hole unsure by about 0.04 eV, or 8% of a shift of 0.5 eV. In five defects' cells, a cutoff of 600 eV or four k-points moved r²SCAN's shifts by at most 0.01 eV, or 2% of their mean size. Between gases, such shifts were within about 5% of those of PySCF with all electrons, though each metal had only two or three gases. No larger cell was tried, and no second code has repeated a film. Against hydroxyls' measured O 1s shifts in eight crystalline hydroxides and oxyhydroxides, r²SCAN's were 14% (0.16 eV) off on average, mostly too small, which passes our bar of 25%. LAK's and HSE06's were 12% off. In amorphous InGaZnO₄, ZnGa₂O₄ and ZnAl₂O₄, seven separations of O 1s from a metal's line, less the same in that metal's own oxide, were 92% (0.23 eV) off in r²SCAN, which misses that bar, though the sources themselves scatter by 0.1 to 0.3 eV. The shifts of metal–metal bonds in GaSe and InSe had the right sign and were 33% too small, but are too few for a test. No shift at a vacancy or a hydride was checked. Sites with no such form, which can be most of them, give no value. Two sites that lead to one form count once, and a quantity is over those that have it in all its methods. The methods share their atoms, so they can agree on a difference that is only the sample's scatter."], "members": [{"member": "In:Ga:Zn = 5:1:3, cooled at 10 K/ps", "note": "Over 11 values, with a standard error of about 0.05. In 11, the form is of a sort that usually isn't the lowest at this charge. In 3, the form leaves a lasting rearrangement of the film.", "r²SCAN": -0.04, "LAK": -0.07, "HSE06": -0.07}, {"member": "In:Ga:Zn = 5:1:6, cooled at 10 K/ps", "note": "Over 18 values, with a standard error of about 0.06. In 18, the form is of a sort that usually isn't the lowest at this charge. In 6, the form leaves a lasting rearrangement of the film.", "LAK": 0.09, "HSE06": 0.09}]}, {"quantity": "the mean over a film of the change from the perfect film in the mean initial-state shift of the O other than a hydroxyl's within 4 Å of the defect at charge +1, in eV", "methods_and_checks": ["Plane-wave PAW DFT in VASP 6.6.1, with the potentials In_d, Ga_d_GW, Zn, O and H, at 450 eV, in a periodic amorphous cell of about 72 metal atoms, made self-consistent at the one k-point (¼, ¼, ¼). Each run begins with a rough one in PBEsol, which in a charged cell gives a BRMIX warning, as it starts from neutral atoms. Every run is a single point at a structure that r²SCAN relaxed in our DFT code, in a cell that a learned potential had quenched. A defect's structure is a minimum from a search about one site. It needn't be the lowest there, nor its charge the stable one. The cell has one defect for about 100 O, and a uniform background cancels any charge. Its O are matched to the perfect film's by the least movement, which also names any vacant site, and a distance from the defect is from the nearest of that site and its H. r²SCAN and LAK are meta-GGAs, and HSE06 is a screened hybrid. A shift is a core electron's binding energy, as XPS sees it, less its element's mean in the perfect cell. An initial-state shift has no hole, and is that of the depth of r²SCAN's 1s level, for the metals too. A shift with the hole comes from the cost in total energy of taking an electron from one atom's O 1s, In 3d, Ga 2p or Zn 2p shell and out of the cell, while the valence electrons relax, without spin, and the atoms and the other core electrons are held. That cost less the 1s level's depth is set against its mean over eight O, or two atoms of that metal, drawn at random from the perfect cell, and the difference is added to the initial-state shift. A defect's cell is aligned with the perfect one on the levels of the half of the atoms that lie furthest from the defect. The atoms described are any hydroxyl's O, the nearest metal to any H on metal and, where electrons are trapped, the nearby metal or pair of metals whose spheres gain most s electrons in r²SCAN. Beside an H, those must also match the metals that hold the electrons in our DFT code. If that leaves no O or no metal, the most changed one is added, which is that within 4 Å whose 1s level the defect moves most, up or down. In, Ga and Zn count as bonded to O within 2.65, 2.35 and 2.5 Å, and to H within 2.45, 2.2 and 2.25, and H to O within 1.3. An initial-state shift can have the wrong sign beside a defect: in our first 450 or so defects, r²SCAN's hole added 0.4 to 1.0 eV at a hydroxyl, and took 0.3 to 1.0 eV from a metal with trapped electrons, 0.2 ± 0.1 from a hydride's metal and 0.1 ± 0.2 from an O beside a vacancy. Beside a charged defect that was alone, with no free carriers, the shifts would be roughly 0.2 eV higher for each positive charge and lower for each negative one, which can be 100% of them, and that isn't added. The few drawn atoms leave the zero of the shifts with a hole unsure by about 0.04 eV, or 8% of a shift of 0.5 eV. In five defects' cells, a cutoff of 600 eV or four k-points moved r²SCAN's shifts by at most 0.01 eV, or 2% of their mean size. Between gases, such shifts were within about 5% of those of PySCF with all electrons, though each metal had only two or three gases. No larger cell was tried, and no second code has repeated a film. Against hydroxyls' measured O 1s shifts in eight crystalline hydroxides and oxyhydroxides, r²SCAN's were 14% (0.16 eV) off on average, mostly too small, which passes our bar of 25%. LAK's and HSE06's were 12% off. In amorphous InGaZnO₄, ZnGa₂O₄ and ZnAl₂O₄, seven separations of O 1s from a metal's line, less the same in that metal's own oxide, were 92% (0.23 eV) off in r²SCAN, which misses that bar, though the sources themselves scatter by 0.1 to 0.3 eV. The shifts of metal–metal bonds in GaSe and InSe had the right sign and were 33% too small, but are too few for a test. No shift at a vacancy or a hydride was checked. Sites with no such form, which can be most of them, give no value. Two sites that lead to one form count once, and a quantity is over those that have it in all its methods. The methods share their atoms, so they can agree on a difference that is only the sample's scatter."], "members": [{"member": "In:Ga:Zn = 5:1:3, cooled at 10 K/ps", "note": "Over 25 values, with a standard error of about 0.01. In 2, the form lies over another that a wider search found at its site. In 6, the form leaves a lasting rearrangement of the film. In 2, the form relaxes to another structure in HSE06.", "r²SCAN": 0.07}, {"member": "In:Ga:Zn = 5:1:6, cooled at 10 K/ps", "note": "Over 30 values, with a standard error of about 0.01. In 6, the form leaves a lasting rearrangement of the film. In 3, the form lies over another that a wider search found at its site. In 1, the form relaxes to another structure in HSE06.", "r²SCAN": 0.08}]}, {"quantity": "the mean over a film of the change from the perfect film in the mean initial-state shift of the O other than a hydroxyl's within 4 Å of the defect at charge −1 (with two electrons trapped on metals), in eV", "methods_and_checks": ["Plane-wave PAW DFT in VASP 6.6.1, with the potentials In_d, Ga_d_GW, Zn, O and H, at 450 eV, in a periodic amorphous cell of about 72 metal atoms, made self-consistent at the one k-point (¼, ¼, ¼). Each run begins with a rough one in PBEsol, which in a charged cell gives a BRMIX warning, as it starts from neutral atoms. Every run is a single point at a structure that r²SCAN relaxed in our DFT code, in a cell that a learned potential had quenched. A defect's structure is a minimum from a search about one site. It needn't be the lowest there, nor its charge the stable one. The cell has one defect for about 100 O, and a uniform background cancels any charge. Its O are matched to the perfect film's by the least movement, which also names any vacant site, and a distance from the defect is from the nearest of that site and its H. r²SCAN and LAK are meta-GGAs, and HSE06 is a screened hybrid. A shift is a core electron's binding energy, as XPS sees it, less its element's mean in the perfect cell. An initial-state shift has no hole, and is that of the depth of r²SCAN's 1s level, for the metals too. A shift with the hole comes from the cost in total energy of taking an electron from one atom's O 1s, In 3d, Ga 2p or Zn 2p shell and out of the cell, while the valence electrons relax, without spin, and the atoms and the other core electrons are held. That cost less the 1s level's depth is set against its mean over eight O, or two atoms of that metal, drawn at random from the perfect cell, and the difference is added to the initial-state shift. A defect's cell is aligned with the perfect one on the levels of the half of the atoms that lie furthest from the defect. The atoms described are any hydroxyl's O, the nearest metal to any H on metal and, where electrons are trapped, the nearby metal or pair of metals whose spheres gain most s electrons in r²SCAN. Beside an H, those must also match the metals that hold the electrons in our DFT code. If that leaves no O or no metal, the most changed one is added, which is that within 4 Å whose 1s level the defect moves most, up or down. In, Ga and Zn count as bonded to O within 2.65, 2.35 and 2.5 Å, and to H within 2.45, 2.2 and 2.25, and H to O within 1.3. An initial-state shift can have the wrong sign beside a defect: in our first 450 or so defects, r²SCAN's hole added 0.4 to 1.0 eV at a hydroxyl, and took 0.3 to 1.0 eV from a metal with trapped electrons, 0.2 ± 0.1 from a hydride's metal and 0.1 ± 0.2 from an O beside a vacancy. Beside a charged defect that was alone, with no free carriers, the shifts would be roughly 0.2 eV higher for each positive charge and lower for each negative one, which can be 100% of them, and that isn't added. The few drawn atoms leave the zero of the shifts with a hole unsure by about 0.04 eV, or 8% of a shift of 0.5 eV. In five defects' cells, a cutoff of 600 eV or four k-points moved r²SCAN's shifts by at most 0.01 eV, or 2% of their mean size. Between gases, such shifts were within about 5% of those of PySCF with all electrons, though each metal had only two or three gases. No larger cell was tried, and no second code has repeated a film. Against hydroxyls' measured O 1s shifts in eight crystalline hydroxides and oxyhydroxides, r²SCAN's were 14% (0.16 eV) off on average, mostly too small, which passes our bar of 25%. LAK's and HSE06's were 12% off. In amorphous InGaZnO₄, ZnGa₂O₄ and ZnAl₂O₄, seven separations of O 1s from a metal's line, less the same in that metal's own oxide, were 92% (0.23 eV) off in r²SCAN, which misses that bar, though the sources themselves scatter by 0.1 to 0.3 eV. The shifts of metal–metal bonds in GaSe and InSe had the right sign and were 33% too small, but are too few for a test. No shift at a vacancy or a hydride was checked. Sites with no such form, which can be most of them, give no value. Two sites that lead to one form count once, and a quantity is over those that have it in all its methods. The methods share their atoms, so they can agree on a difference that is only the sample's scatter."], "members": [{"member": "In:Ga:Zn = 5:1:3, cooled at 10 K/ps", "note": "Over 26 values, with a standard error of about 0.02. In 20, the form is shallow in r²SCAN, and may ionise in a larger cell. In 7, the form lies over another that a wider search found at its site. In 26, the form is of a sort that in HSE06 is almost never as stable as charge +1, except in Ga-rich films with no In. In 18, the form leaves a lasting rearrangement of the film. In 3, the form relaxes to another structure in HSE06.", "r²SCAN": -0.03}, {"member": "In:Ga:Zn = 5:1:6, cooled at 10 K/ps", "note": "Over 31 values, with a standard error of about 0.01. In 19, the form leaves a lasting rearrangement of the film. In 31, the form is of a sort that in HSE06 is almost never as stable as charge +1, except in Ga-rich films with no In. In 26, the form is shallow in r²SCAN, and may ionise in a larger cell. In 3, the form relaxes to another structure in HSE06. In 9, the form lies over another that a wider search found at its site.", "r²SCAN": -0.05}]}, {"quantity": "the mean over a film of the change from the perfect film in the mean initial-state shift of the O within 4 Å of the defect at charge −1, in eV", "methods_and_checks": ["Plane-wave PAW DFT in VASP 6.6.1, with the potentials In_d, Ga_d_GW, Zn, O and H, at 450 eV, in a periodic amorphous cell of about 72 metal atoms, made self-consistent at the one k-point (¼, ¼, ¼). Each run begins with a rough one in PBEsol, which in a charged cell gives a BRMIX warning, as it starts from neutral atoms. Every run is a single point at a structure that r²SCAN relaxed in our DFT code, in a cell that a learned potential had quenched. A defect's structure is a minimum from a search about one site. It needn't be the lowest there, nor its charge the stable one. The cell has one defect for about 100 O, and a uniform background cancels any charge. Its O are matched to the perfect film's by the least movement, which also names any vacant site, and a distance from the defect is from the nearest of that site and its H. r²SCAN and LAK are meta-GGAs, and HSE06 is a screened hybrid. A shift is a core electron's binding energy, as XPS sees it, less its element's mean in the perfect cell. An initial-state shift has no hole, and is that of the depth of r²SCAN's 1s level, for the metals too. A shift with the hole comes from the cost in total energy of taking an electron from one atom's O 1s, In 3d, Ga 2p or Zn 2p shell and out of the cell, while the valence electrons relax, without spin, and the atoms and the other core electrons are held. That cost less the 1s level's depth is set against its mean over eight O, or two atoms of that metal, drawn at random from the perfect cell, and the difference is added to the initial-state shift. A defect's cell is aligned with the perfect one on the levels of the half of the atoms that lie furthest from the defect. The atoms described are any hydroxyl's O, the nearest metal to any H on metal and, where electrons are trapped, the nearby metal or pair of metals whose spheres gain most s electrons in r²SCAN. Beside an H, those must also match the metals that hold the electrons in our DFT code. If that leaves no O or no metal, the most changed one is added, which is that within 4 Å whose 1s level the defect moves most, up or down. In, Ga and Zn count as bonded to O within 2.65, 2.35 and 2.5 Å, and to H within 2.45, 2.2 and 2.25, and H to O within 1.3. An initial-state shift can have the wrong sign beside a defect: in our first 450 or so defects, r²SCAN's hole added 0.4 to 1.0 eV at a hydroxyl, and took 0.3 to 1.0 eV from a metal with trapped electrons, 0.2 ± 0.1 from a hydride's metal and 0.1 ± 0.2 from an O beside a vacancy. Beside a charged defect that was alone, with no free carriers, the shifts would be roughly 0.2 eV higher for each positive charge and lower for each negative one, which can be 100% of them, and that isn't added. The few drawn atoms leave the zero of the shifts with a hole unsure by about 0.04 eV, or 8% of a shift of 0.5 eV. In five defects' cells, a cutoff of 600 eV or four k-points moved r²SCAN's shifts by at most 0.01 eV, or 2% of their mean size. Between gases, such shifts were within about 5% of those of PySCF with all electrons, though each metal had only two or three gases. No larger cell was tried, and no second code has repeated a film. Against hydroxyls' measured O 1s shifts in eight crystalline hydroxides and oxyhydroxides, r²SCAN's were 14% (0.16 eV) off on average, mostly too small, which passes our bar of 25%. LAK's and HSE06's were 12% off. In amorphous InGaZnO₄, ZnGa₂O₄ and ZnAl₂O₄, seven separations of O 1s from a metal's line, less the same in that metal's own oxide, were 92% (0.23 eV) off in r²SCAN, which misses that bar, though the sources themselves scatter by 0.1 to 0.3 eV. The shifts of metal–metal bonds in GaSe and InSe had the right sign and were 33% too small, but are too few for a test. No shift at a vacancy or a hydride was checked. Sites with no such form, which can be most of them, give no value. Two sites that lead to one form count once, and a quantity is over those that have it in all its methods. The methods share their atoms, so they can agree on a difference that is only the sample's scatter."], "members": [{"member": "In:Ga:Zn = 5:1:3, cooled at 10 K/ps", "note": "Over 24 values, with a standard error of about 0.02. In 24, the form is of a sort that usually isn't the lowest at this charge. In 6, the form leaves a lasting rearrangement of the film.", "r²SCAN": -0.1}, {"member": "In:Ga:Zn = 5:1:6, cooled at 10 K/ps", "note": "Over 28 values, with a standard error of about 0.02. In 28, the form is of a sort that usually isn't the lowest at this charge. In 8, the form leaves a lasting rearrangement of the film.", "r²SCAN": -0.09}]}, {"quantity": "the mean over a film of the change from the perfect film in the number of the cell's O other than a hydroxyl's with an initial-state shift of over +0.8 eV at charge +1", "methods_and_checks": ["Plane-wave PAW DFT in VASP 6.6.1, with the potentials In_d, Ga_d_GW, Zn, O and H, at 450 eV, in a periodic amorphous cell of about 72 metal atoms, made self-consistent at the one k-point (¼, ¼, ¼). Each run begins with a rough one in PBEsol, which in a charged cell gives a BRMIX warning, as it starts from neutral atoms. Every run is a single point at a structure that r²SCAN relaxed in our DFT code, in a cell that a learned potential had quenched. A defect's structure is a minimum from a search about one site. It needn't be the lowest there, nor its charge the stable one. The cell has one defect for about 100 O, and a uniform background cancels any charge. Its O are matched to the perfect film's by the least movement, which also names any vacant site, and a distance from the defect is from the nearest of that site and its H. r²SCAN and LAK are meta-GGAs, and HSE06 is a screened hybrid. A shift is a core electron's binding energy, as XPS sees it, less its element's mean in the perfect cell. An initial-state shift has no hole, and is that of the depth of r²SCAN's 1s level, for the metals too. A shift with the hole comes from the cost in total energy of taking an electron from one atom's O 1s, In 3d, Ga 2p or Zn 2p shell and out of the cell, while the valence electrons relax, without spin, and the atoms and the other core electrons are held. That cost less the 1s level's depth is set against its mean over eight O, or two atoms of that metal, drawn at random from the perfect cell, and the difference is added to the initial-state shift. A defect's cell is aligned with the perfect one on the levels of the half of the atoms that lie furthest from the defect. The atoms described are any hydroxyl's O, the nearest metal to any H on metal and, where electrons are trapped, the nearby metal or pair of metals whose spheres gain most s electrons in r²SCAN. Beside an H, those must also match the metals that hold the electrons in our DFT code. If that leaves no O or no metal, the most changed one is added, which is that within 4 Å whose 1s level the defect moves most, up or down. In, Ga and Zn count as bonded to O within 2.65, 2.35 and 2.5 Å, and to H within 2.45, 2.2 and 2.25, and H to O within 1.3. An initial-state shift can have the wrong sign beside a defect: in our first 450 or so defects, r²SCAN's hole added 0.4 to 1.0 eV at a hydroxyl, and took 0.3 to 1.0 eV from a metal with trapped electrons, 0.2 ± 0.1 from a hydride's metal and 0.1 ± 0.2 from an O beside a vacancy. Beside a charged defect that was alone, with no free carriers, the shifts would be roughly 0.2 eV higher for each positive charge and lower for each negative one, which can be 100% of them, and that isn't added. The few drawn atoms leave the zero of the shifts with a hole unsure by about 0.04 eV, or 8% of a shift of 0.5 eV. In five defects' cells, a cutoff of 600 eV or four k-points moved r²SCAN's shifts by at most 0.01 eV, or 2% of their mean size. Between gases, such shifts were within about 5% of those of PySCF with all electrons, though each metal had only two or three gases. No larger cell was tried, and no second code has repeated a film. Against hydroxyls' measured O 1s shifts in eight crystalline hydroxides and oxyhydroxides, r²SCAN's were 14% (0.16 eV) off on average, mostly too small, which passes our bar of 25%. LAK's and HSE06's were 12% off. In amorphous InGaZnO₄, ZnGa₂O₄ and ZnAl₂O₄, seven separations of O 1s from a metal's line, less the same in that metal's own oxide, were 92% (0.23 eV) off in r²SCAN, which misses that bar, though the sources themselves scatter by 0.1 to 0.3 eV. The shifts of metal–metal bonds in GaSe and InSe had the right sign and were 33% too small, but are too few for a test. No shift at a vacancy or a hydride was checked. Sites with no such form, which can be most of them, give no value. Two sites that lead to one form count once, and a quantity is over those that have it in all its methods. The methods share their atoms, so they can agree on a difference that is only the sample's scatter."], "members": [{"member": "In:Ga:Zn = 5:1:3, cooled at 10 K/ps", "note": "Over 25 values, with a standard error of about 0.15. In 2, the form lies over another that a wider search found at its site. In 6, the form leaves a lasting rearrangement of the film. In 2, the form relaxes to another structure in HSE06.", "r²SCAN": 0.32}, {"member": "In:Ga:Zn = 5:1:6, cooled at 10 K/ps", "note": "Over 30 values, with a standard error of about 0.15. In 6, the form leaves a lasting rearrangement of the film. In 3, the form lies over another that a wider search found at its site. In 1, the form relaxes to another structure in HSE06.", "r²SCAN": 0.23}]}, {"quantity": "the mean over a film of the change from the perfect film in the number of the cell's O other than a hydroxyl's with an initial-state shift of over +0.8 eV at charge −1 (with two electrons trapped on metals)", "methods_and_checks": ["Plane-wave PAW DFT in VASP 6.6.1, with the potentials In_d, Ga_d_GW, Zn, O and H, at 450 eV, in a periodic amorphous cell of about 72 metal atoms, made self-consistent at the one k-point (¼, ¼, ¼). Each run begins with a rough one in PBEsol, which in a charged cell gives a BRMIX warning, as it starts from neutral atoms. Every run is a single point at a structure that r²SCAN relaxed in our DFT code, in a cell that a learned potential had quenched. A defect's structure is a minimum from a search about one site. It needn't be the lowest there, nor its charge the stable one. The cell has one defect for about 100 O, and a uniform background cancels any charge. Its O are matched to the perfect film's by the least movement, which also names any vacant site, and a distance from the defect is from the nearest of that site and its H. r²SCAN and LAK are meta-GGAs, and HSE06 is a screened hybrid. A shift is a core electron's binding energy, as XPS sees it, less its element's mean in the perfect cell. An initial-state shift has no hole, and is that of the depth of r²SCAN's 1s level, for the metals too. A shift with the hole comes from the cost in total energy of taking an electron from one atom's O 1s, In 3d, Ga 2p or Zn 2p shell and out of the cell, while the valence electrons relax, without spin, and the atoms and the other core electrons are held. That cost less the 1s level's depth is set against its mean over eight O, or two atoms of that metal, drawn at random from the perfect cell, and the difference is added to the initial-state shift. A defect's cell is aligned with the perfect one on the levels of the half of the atoms that lie furthest from the defect. The atoms described are any hydroxyl's O, the nearest metal to any H on metal and, where electrons are trapped, the nearby metal or pair of metals whose spheres gain most s electrons in r²SCAN. Beside an H, those must also match the metals that hold the electrons in our DFT code. If that leaves no O or no metal, the most changed one is added, which is that within 4 Å whose 1s level the defect moves most, up or down. In, Ga and Zn count as bonded to O within 2.65, 2.35 and 2.5 Å, and to H within 2.45, 2.2 and 2.25, and H to O within 1.3. An initial-state shift can have the wrong sign beside a defect: in our first 450 or so defects, r²SCAN's hole added 0.4 to 1.0 eV at a hydroxyl, and took 0.3 to 1.0 eV from a metal with trapped electrons, 0.2 ± 0.1 from a hydride's metal and 0.1 ± 0.2 from an O beside a vacancy. Beside a charged defect that was alone, with no free carriers, the shifts would be roughly 0.2 eV higher for each positive charge and lower for each negative one, which can be 100% of them, and that isn't added. The few drawn atoms leave the zero of the shifts with a hole unsure by about 0.04 eV, or 8% of a shift of 0.5 eV. In five defects' cells, a cutoff of 600 eV or four k-points moved r²SCAN's shifts by at most 0.01 eV, or 2% of their mean size. Between gases, such shifts were within about 5% of those of PySCF with all electrons, though each metal had only two or three gases. No larger cell was tried, and no second code has repeated a film. Against hydroxyls' measured O 1s shifts in eight crystalline hydroxides and oxyhydroxides, r²SCAN's were 14% (0.16 eV) off on average, mostly too small, which passes our bar of 25%. LAK's and HSE06's were 12% off. In amorphous InGaZnO₄, ZnGa₂O₄ and ZnAl₂O₄, seven separations of O 1s from a metal's line, less the same in that metal's own oxide, were 92% (0.23 eV) off in r²SCAN, which misses that bar, though the sources themselves scatter by 0.1 to 0.3 eV. The shifts of metal–metal bonds in GaSe and InSe had the right sign and were 33% too small, but are too few for a test. No shift at a vacancy or a hydride was checked. Sites with no such form, which can be most of them, give no value. Two sites that lead to one form count once, and a quantity is over those that have it in all its methods. The methods share their atoms, so they can agree on a difference that is only the sample's scatter."], "members": [{"member": "In:Ga:Zn = 5:1:3, cooled at 10 K/ps", "note": "Over 26 values, with a standard error of about 0.16. In 20, the form is shallow in r²SCAN, and may ionise in a larger cell. In 7, the form lies over another that a wider search found at its site. In 26, the form is of a sort that in HSE06 is almost never as stable as charge +1, except in Ga-rich films with no In. In 18, the form leaves a lasting rearrangement of the film. In 3, the form relaxes to another structure in HSE06.", "r²SCAN": -0.38}, {"member": "In:Ga:Zn = 5:1:6, cooled at 10 K/ps", "note": "Over 31 values, with a standard error of about 0.15. In 19, the form leaves a lasting rearrangement of the film. In 31, the form is of a sort that in HSE06 is almost never as stable as charge +1, except in Ga-rich films with no In. In 26, the form is shallow in r²SCAN, and may ionise in a larger cell. In 3, the form relaxes to another structure in HSE06. In 9, the form lies over another that a wider search found at its site."}]}, {"quantity": "the mean over a film of the change from the perfect film in the number of the cell's O with an initial-state shift of over +0.8 eV at charge −1", "methods_and_checks": ["Plane-wave PAW DFT in VASP 6.6.1, with the potentials In_d, Ga_d_GW, Zn, O and H, at 450 eV, in a periodic amorphous cell of about 72 metal atoms, made self-consistent at the one k-point (¼, ¼, ¼). Each run begins with a rough one in PBEsol, which in a charged cell gives a BRMIX warning, as it starts from neutral atoms. Every run is a single point at a structure that r²SCAN relaxed in our DFT code, in a cell that a learned potential had quenched. A defect's structure is a minimum from a search about one site. It needn't be the lowest there, nor its charge the stable one. The cell has one defect for about 100 O, and a uniform background cancels any charge. Its O are matched to the perfect film's by the least movement, which also names any vacant site, and a distance from the defect is from the nearest of that site and its H. r²SCAN and LAK are meta-GGAs, and HSE06 is a screened hybrid. A shift is a core electron's binding energy, as XPS sees it, less its element's mean in the perfect cell. An initial-state shift has no hole, and is that of the depth of r²SCAN's 1s level, for the metals too. A shift with the hole comes from the cost in total energy of taking an electron from one atom's O 1s, In 3d, Ga 2p or Zn 2p shell and out of the cell, while the valence electrons relax, without spin, and the atoms and the other core electrons are held. That cost less the 1s level's depth is set against its mean over eight O, or two atoms of that metal, drawn at random from the perfect cell, and the difference is added to the initial-state shift. A defect's cell is aligned with the perfect one on the levels of the half of the atoms that lie furthest from the defect. The atoms described are any hydroxyl's O, the nearest metal to any H on metal and, where electrons are trapped, the nearby metal or pair of metals whose spheres gain most s electrons in r²SCAN. Beside an H, those must also match the metals that hold the electrons in our DFT code. If that leaves no O or no metal, the most changed one is added, which is that within 4 Å whose 1s level the defect moves most, up or down. In, Ga and Zn count as bonded to O within 2.65, 2.35 and 2.5 Å, and to H within 2.45, 2.2 and 2.25, and H to O within 1.3. An initial-state shift can have the wrong sign beside a defect: in our first 450 or so defects, r²SCAN's hole added 0.4 to 1.0 eV at a hydroxyl, and took 0.3 to 1.0 eV from a metal with trapped electrons, 0.2 ± 0.1 from a hydride's metal and 0.1 ± 0.2 from an O beside a vacancy. Beside a charged defect that was alone, with no free carriers, the shifts would be roughly 0.2 eV higher for each positive charge and lower for each negative one, which can be 100% of them, and that isn't added. The few drawn atoms leave the zero of the shifts with a hole unsure by about 0.04 eV, or 8% of a shift of 0.5 eV. In five defects' cells, a cutoff of 600 eV or four k-points moved r²SCAN's shifts by at most 0.01 eV, or 2% of their mean size. Between gases, such shifts were within about 5% of those of PySCF with all electrons, though each metal had only two or three gases. No larger cell was tried, and no second code has repeated a film. Against hydroxyls' measured O 1s shifts in eight crystalline hydroxides and oxyhydroxides, r²SCAN's were 14% (0.16 eV) off on average, mostly too small, which passes our bar of 25%. LAK's and HSE06's were 12% off. In amorphous InGaZnO₄, ZnGa₂O₄ and ZnAl₂O₄, seven separations of O 1s from a metal's line, less the same in that metal's own oxide, were 92% (0.23 eV) off in r²SCAN, which misses that bar, though the sources themselves scatter by 0.1 to 0.3 eV. The shifts of metal–metal bonds in GaSe and InSe had the right sign and were 33% too small, but are too few for a test. No shift at a vacancy or a hydride was checked. Sites with no such form, which can be most of them, give no value. Two sites that lead to one form count once, and a quantity is over those that have it in all its methods. The methods share their atoms, so they can agree on a difference that is only the sample's scatter."], "members": [{"member": "In:Ga:Zn = 5:1:3, cooled at 10 K/ps", "note": "Over 24 values, with a standard error of about 0.15. In 24, the form is of a sort that usually isn't the lowest at this charge. In 6, the form leaves a lasting rearrangement of the film.", "r²SCAN": -0.08}, {"member": "In:Ga:Zn = 5:1:6, cooled at 10 K/ps", "note": "Over 28 values, with a standard error of about 0.12. In 28, the form is of a sort that usually isn't the lowest at this charge. In 8, the form leaves a lasting rearrangement of the film.", "r²SCAN": -0.11}]}]}